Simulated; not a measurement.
{"material": "amorphous SiO₂/largely crystalline HfO₂ with an oxide layer of 50% Ga and 50% Mo", "family": "dipole layers between amorphous silica and largely crystalline hafnia", "design": {"dopant": "Ga", "codopant": "Mo", "share": 50}, "added_cations_1e14_per_cm2": {"Ga": 3.63, "Mo": 3.63}, "method": "Learned potentials made this structure. NEP89 quenched the two films, and PET-MAD relaxed them, and then, with every mass set to 25 u, melted the middle of the stack at 5000 K, held it at 3200 K for 4.5 ps, cooled it to 1400 K in 9 ps and then to 100 K, and relaxed it. r²SCAN at 500 eV (PAW, Γ point, dipole correction) then relaxed it for up to 12 steps, towards 0.12 eV/Å. Atoms tagged 0 stayed where the potentials put them, and those tagged 2 moved as one body. The undoped stacks' and crystalline oxides' values were calculated beforehand in the DFT code, with the same PAW files. A threshold shift is the vacuum step of a blank, which is the same stack with a layer of HfO₂, less this stack's.", "check_against_measurements": "This method missed its check: for six elements, differences between mean shifts were 0.32 V off, where 0.25 was allowed and predicting no change gives 0.44. That supports a large change's direction, and not its size. The other quantities are unchecked. No measured shift was compared for Ga. No measured shift was compared for Mo.", "limits": "There is no silicon channel, gate metal or fixed charge, and the layer was put at the interface by hand. The potentials have no explicit long-range electrostatics. PET-MAD's energies favour large dipoles more than r²SCAN's do, so it probably exaggerates differences between layers. The slab's free faces can set its gap. The melt's height is fixed by an assumed volume for each oxide, which the added thickness mostly repeats.", "note": "This is one small glass. Its step scatters from glass to glass by 0.6 to 1.2 V, depending on the layer, so only the mean of many is a prediction. A state's shares are as the DFT code divides it among the atoms, and another division would give other shares.", "zero_of_the_shifts": "The blank only adds HfO₂ to HfO₂, which should shift nothing, yet its vacuum step lies 0.26 ± 0.05 V from that of the stack with no layer, for an unknown cause. So the zero of these shifts is unsure by about that much, and those from the blank were mostly more negative than the measured ones.", "threshold_shift_of_all_cells_V": {"mean": -0.004, "standard_error": 0.075, "cells": 128, "mean_from_the_stack_with_no_layer": 0.261}, "r2SCAN": {"vacuum_step_hafnia_less_silica_eV": -2.944, "slab_gap_eV": 1.968, "highest_filled_state_shares": {"O": 0.95, "Si": 0.04, "Hf": 0.0, "Mo": 0.0, "Ga": 0.01}, "lowest_empty_state_shares": {"O": 0.38, "Si": 0.0, "Hf": 0.05, "Mo": 0.57, "Ga": 0.0}, "threshold_shift_V": 1.968, "largest_force_left_eV_per_angstrom": 0.103, "dopants": {"Ga": {"effective_coordination_number": 3.84, "oxygen_bond_angstrom": 1.846, "share_of_its_oxygens_on_Si": 0.38, "share_of_its_oxygens_on_Hf": 0.08}, "Mo": {"effective_coordination_number": 3.83, "oxygen_bond_angstrom": 1.767, "share_of_its_oxygens_on_Si": 0.06, "share_of_its_oxygens_on_Hf": 0.31}}, "Si_O_Si_bridges": 44, "oxygens_on_one_Si": 8, "O_O_bonds": 0}, "structure_from_the_learned_potentials": {"cell_angstrom": [10.5, 10.5, 30.0], "elements": "O O O O O O Si O Si Si Si O O O O O Si Si Si O O O O O O Si Si Si O O O Si O O O O Si O O O O Si O O O O Si Si O O Si Si O O Si O O O O O Si Si Si Si O O O Si O O O Si O O Hf O O Hf O Hf O O O Hf O Hf O O O O Hf O Hf Hf Hf Hf O O O O O O Hf O O O Hf O Hf O O O O Hf O O Hf Hf O O O Hf O O Hf O Hf O O O Hf Hf O O O Hf Hf O O O O Hf O O O O O Mo O Mo O O O Mo O O Ga O O O O Mo O Ga O O O Ga Ga O", "tags": "10111001101101000101001001100010000101111001000010001111001111100101010121112212222122111221211121121122211112112222121221122112211122122111222111111111111111111111111111", "positions_angstrom": [[7.766, 2.678, 9.818], [5.072, 6.774, 6.558], [4.528, 6.79, 10.114], [8.115, 4.397, 11.838], [0.788, 8.371, 12.265], [7.881, 7.636, 6.221], [1.552, 8.604, 6.563], [5.893, 8.754, 10.777], [3.252, 5.755, 9.793], [4.148, 9.952, 6.396], [8.202, 0.341, 11.78], [1.349, 5.842, 12.784], [2.979, 3.093, 6.465], [3.553, 2.218, 12.238], [3.766, 5.393, 8.288], [9.77, 1.144, 8.652], [4.413, 2.364, 6.696], [5.765, 9.21, 12.311], [8.202, 1.289, 9.056], [3.42, 4.425, 10.7], [1.189, 4.68, 8.047], [5.832, 3.13, 6.388], [1.908, 0.213, 12.199], [2.469, 7.542, 7.428], [9.342, 5.638, 5.5], [0.249, 6.992, 12.948], [3.429, 0.665, 11.89], [9.357, 4.074, 5.946], [6.7, 7.83, 8.412], [0.802, 9.751, 7.427], [1.655, 6.264, 9.776], [0.252, 5.694, 8.908], [4.373, 0.968, 5.848], [9.897, 6.681, 7.907], [2.63, 5.498, 5.965], [7.242, 6.456, 10.496], [3.447, 0.871, 8.85], [7.85, 1.851, 12.233], [0.672, 9.853, 10.019], [5.746, 3.399, 11.477], [9.326, 6.695, 12.178], [7.42, 2.819, 6.668], [1.883, 1.278, 8.666], [3.96, 4.521, 13.258], [0.444, 3.66, 5.858], [4.423, 2.023, 8.285], [1.805, 4.212, 6.59], [0.62, 0.262, 8.666], [7.201, 9.93, 12.644], [3.784, 10.035, 7.988], [9.432, 7.019, 6.367], [6.34, 7.835, 6.835], [4.538, 10.234, 12.61], [9.665, 5.255, 9.988], [6.051, 7.403, 9.906], [0.015, 7.181, 14.533], [8.34, 2.939, 5.26], [7.462, 1.465, 7.602], [0.424, 4.837, 17.348], [3.786, 0.483, 10.338], [4.207, 3.675, 11.925], [8.578, 5.751, 11.109], [1.941, 4.373, 16.969], [3.541, 6.37, 7.013], [8.438, 3.956, 7.344], [7.907, 0.139, 10.162], [2.795, 9.296, 5.69], [7.324, 3.094, 11.339], [5.598, 9.187, 6.27], [9.745, 0.019, 12.101], [0.24, 7.899, 5.824], [0.654, 9.839, 11.648], [7.766, 3.131, 22.722], [2.634, 10.461, 16.24], [2.358, 6.779, 20.642], [8.331, 5.945, 16.438], [7.766, 10.132, 22.722], [3.928, 1.378, 23.219], [5.714, 10.212, 15.47], [1.262, 6.626, 24.314], [7.81, 1.38, 24.679], [10.294, 6.628, 22.92], [10.294, 3.128, 22.922], [7.423, 3.247, 20.702], [2.557, 4.877, 24.69], [1.263, 3.126, 24.314], [0.753, 6.403, 19.576], [3.304, 4.926, 20.964], [8.9, 1.478, 21.127], [7.81, 4.879, 24.677], [6.517, 3.126, 24.309], [3.726, 9.997, 19.014], [9.18, 4.878, 23.206], [2.624, 3.006, 20.336], [4.748, 5.098, 19.088], [7.632, 10.118, 20.587], [0.116, 1.377, 24.735], [1.186, 1.164, 20.497], [9.22, 10.206, 19.314], [5.37, 1.376, 24.74], [6.303, 4.908, 20.608], [8.115, 0.804, 16.725], [1.263, 10.126, 24.315], [0.116, 4.878, 24.736], [2.516, 6.63, 22.733], [8.835, 6.702, 19.029], [9.94, 4.928, 19.034], [4.688, 3.156, 19.715], [4.966, 1.177, 19.273], [10.292, 10.127, 22.923], [1.11, 8.47, 20.925], [3.685, 1.25, 21.063], [5.041, 10.127, 22.927], [6.517, 6.626, 24.308], [2.557, 1.38, 24.691], [5.37, 8.376, 24.74], [5.065, 8.385, 19.46], [9.18, 1.377, 23.207], [2.918, 1.763, 18.551], [2.515, 3.132, 22.731], [7.767, 6.631, 22.721], [7.52, 6.638, 20.579], [8.868, 4.904, 21.038], [2.558, 8.379, 24.688], [3.929, 8.377, 23.217], [8.916, 8.337, 21.025], [10.178, 8.297, 19.342], [5.37, 4.877, 24.74], [7.809, 8.378, 24.676], [8.634, 3.187, 19.045], [2.35, 10.041, 20.662], [10.029, 1.667, 19.48], [0.116, 8.376, 24.736], [5.041, 3.127, 22.927], [6.386, 5.151, 14.619], [6.517, 10.126, 24.309], [9.18, 8.377, 23.206], [8.23, 8.773, 15.28], [6.495, 1.423, 20.607], [6.415, 8.395, 20.949], [5.041, 6.626, 22.925], [3.928, 4.876, 23.218], [2.515, 10.133, 22.732], [3.725, 8.408, 21.097], [1.394, 9.477, 18.728], [6.276, 10.005, 18.996], [5.841, 7.374, 16.205], [6.544, 5.719, 16.177], [1.727, 2.781, 16.415], [0.402, 2.316, 15.171], [10.435, 0.544, 15.009], [2.883, 4.371, 18.308], [9.958, 8.568, 17.171], [6.471, 1.204, 16.085], [0.3, 1.049, 17.605], [5.708, 4.619, 17.355], [9.345, 10.048, 16.16], [5.468, 1.834, 17.427], [6.545, 2.354, 14.866], [2.513, 5.151, 15.697], [9.503, 3.163, 15.544], [2.013, 0.404, 17.732], [1.139, 3.131, 13.8], [9.368, 7.351, 15.849], [0.681, 3.477, 19.811], [5.7, 8.026, 13.398], [6.137, 6.758, 18.99], [6.436, 8.597, 14.919], [2.315, 4.837, 13.904], [3.628, 6.874, 19.087]]}, "structure_after_r2SCAN": {"cell_angstrom": [10.5, 10.5, 30.0], "elements": "O O O O O O Si O Si Si Si O O O O O Si Si Si O O O O O O Si Si Si O O O Si O O O O Si O O O O Si O O O O Si Si O O Si Si O O Si O O O O O Si Si Si Si O O O Si O O O Si O O Hf O O Hf O Hf O O O Hf O Hf O O O O Hf O Hf Hf Hf Hf O O O O O O Hf O O O Hf O Hf O O O O Hf O O Hf Hf O O O Hf O O Hf O Hf O O O Hf Hf O O O Hf Hf O O O O Hf O O O O O Mo O Mo O O O Mo O O Ga O O O O Mo O Ga O O O Ga Ga O", "tags": "10111001101101000101001001100010000101111001000010001111001111100101010121112212222122111221211121121122211112112222121221122112211122122111222111111111111111111111111111", "positions_angstrom": [[7.762, 2.674, 9.823], [5.072, 6.774, 6.558], [4.535, 6.802, 10.103], [8.092, 4.407, 11.833], [0.729, 8.405, 12.296], [7.881, 7.636, 6.221], [1.552, 8.604, 6.563], [5.876, 8.772, 10.78], [3.251, 5.774, 9.788], [4.148, 9.952, 6.396], [8.207, 0.364, 11.778], [1.351, 5.896, 12.793], [2.979, 3.093, 6.465], [3.518, 2.243, 12.242], [3.766, 5.393, 8.288], [9.77, 1.144, 8.652], [4.413, 2.364, 6.696], [5.767, 9.242, 12.306], [8.202, 1.289, 9.056], [3.418, 4.458, 10.718], [1.189, 4.68, 8.047], [5.832, 3.13, 6.388], [1.918, 0.204, 12.218], [2.469, 7.542, 7.428], [9.342, 5.638, 5.5], [0.226, 7.019, 12.979], [3.426, 0.688, 11.891], [9.357, 4.074, 5.946], [6.7, 7.83, 8.412], [0.802, 9.751, 7.427], [1.655, 6.272, 9.768], [0.252, 5.694, 8.908], [4.373, 0.968, 5.848], [9.897, 6.681, 7.907], [2.63, 5.498, 5.965], [7.252, 6.499, 10.521], [3.447, 0.871, 8.85], [7.821, 1.862, 12.244], [0.667, 9.864, 10.031], [5.728, 3.389, 11.474], [9.309, 6.684, 12.226], [7.42, 2.819, 6.668], [1.883, 1.278, 8.666], [3.983, 4.53, 13.281], [0.444, 3.66, 5.858], [4.423, 2.023, 8.285], [1.805, 4.212, 6.59], [0.62, 0.262, 8.666], [7.223, 9.927, 12.646], [3.784, 10.035, 7.988], [9.432, 7.019, 6.367], [6.34, 7.835, 6.835], [4.562, 10.289, 12.614], [9.669, 5.283, 10.008], [6.054, 7.419, 9.906], [0.006, 7.184, 14.576], [8.34, 2.939, 5.26], [7.462, 1.465, 7.602], [0.414, 5.165, 17.389], [3.783, 0.497, 10.344], [4.196, 3.69, 11.93], [8.575, 5.765, 11.122], [1.911, 4.626, 16.986], [3.541, 6.37, 7.013], [8.438, 3.956, 7.344], [7.906, 0.142, 10.169], [2.795, 9.296, 5.69], [7.307, 3.102, 11.333], [5.598, 9.187, 6.27], [9.754, 0.078, 12.115], [0.24, 7.899, 5.824], [0.646, 9.867, 11.655], [7.662, 3.351, 22.828], [2.617, 10.636, 16.363], [2.275, 6.984, 20.74], [8.35, 6.066, 16.586], [7.662, 10.352, 22.828], [3.824, 1.598, 23.325], [5.783, 10.366, 15.472], [1.158, 6.846, 24.42], [7.706, 1.6, 24.785], [10.19, 6.848, 23.026], [10.189, 3.348, 23.028], [7.397, 3.473, 20.786], [2.453, 5.097, 24.796], [1.159, 3.346, 24.42], [0.663, 6.597, 19.705], [3.195, 5.133, 21.067], [8.842, 1.703, 21.217], [7.706, 5.099, 24.783], [6.413, 3.346, 24.414], [3.65, 10.223, 19.124], [9.076, 5.098, 23.312], [2.551, 3.21, 20.422], [4.67, 5.311, 19.132], [7.556, 10.34, 20.68], [0.012, 1.597, 24.841], [1.118, 1.378, 20.574], [9.145, 10.406, 19.415], [5.266, 1.596, 24.846], [6.241, 5.1, 20.667], [8.137, 0.894, 16.773], [1.159, 10.346, 24.421], [0.012, 5.098, 24.842], [2.412, 6.85, 22.839], [8.757, 6.912, 19.135], [9.885, 5.147, 19.046], [4.58, 3.381, 19.792], [4.9, 1.416, 19.342], [10.188, 10.347, 23.029], [1.023, 8.679, 21.042], [3.609, 1.467, 21.17], [4.937, 10.347, 23.033], [6.412, 6.846, 24.414], [2.453, 1.6, 24.797], [5.265, 8.596, 24.846], [4.995, 8.601, 19.583], [9.076, 1.597, 23.313], [2.865, 1.985, 18.623], [2.411, 3.352, 22.837], [7.663, 6.851, 22.827], [7.445, 6.844, 20.672], [8.8, 5.114, 21.142], [2.454, 8.599, 24.794], [3.825, 8.597, 23.323], [8.83, 8.55, 21.13], [10.106, 8.501, 19.439], [5.266, 5.097, 24.845], [7.705, 8.598, 24.782], [8.59, 3.405, 19.111], [2.265, 10.25, 20.773], [9.97, 1.876, 19.547], [0.011, 8.596, 24.842], [4.937, 3.347, 23.033], [6.421, 5.347, 14.702], [6.413, 10.346, 24.415], [9.076, 8.597, 23.312], [8.289, 8.862, 15.278], [6.435, 1.669, 20.673], [6.336, 8.608, 21.069], [4.937, 6.846, 23.031], [3.824, 5.096, 23.324], [2.411, 10.353, 22.838], [3.637, 8.63, 21.213], [1.338, 9.642, 18.834], [6.204, 10.212, 19.118], [5.92, 7.577, 16.265], [6.56, 5.904, 16.266], [1.635, 3.033, 16.521], [0.406, 2.457, 15.234], [10.48, 0.665, 15.093], [2.85, 4.636, 18.322], [9.936, 8.691, 17.25], [6.501, 1.346, 16.155], [0.279, 1.24, 17.707], [5.659, 4.837, 17.434], [9.362, 10.145, 16.167], [5.49, 1.977, 17.51], [6.62, 2.513, 14.96], [2.507, 5.332, 15.687], [9.492, 3.31, 15.542], [1.979, 0.576, 17.85], [1.179, 3.221, 13.861], [9.408, 7.439, 15.92], [0.626, 3.683, 19.812], [5.703, 8.093, 13.436], [6.065, 6.986, 19.093], [6.491, 8.745, 14.896], [2.345, 4.92, 13.905], [3.555, 7.101, 19.209]]}, "run_times": ["melt and quench of 2 cells with the learned potential PET-MAD, 64 runs (170 atoms): 2,516 to 6,238 s each on 4 vCPUs (AMD EPYC, Intel Xeon).", "r²SCAN relaxation, 128 runs (170 atoms): 104 to 777 s each on 16 vCPUs (AMD EPYC, Intel Xeon).", "HSE06 single point, 4 runs (170 atoms): 717 to 987 s each on 16 vCPUs (AMD EPYC, Intel Xeon)."]}